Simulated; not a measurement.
{"formula": "PrTaO4", "space_group": "P2_1/c", "property": "electronic permittivity and Born charges", "method": {"name": "HSE06 perturbation theory, with the ions held, on the structure from r²SCAN", "program": "our DFT code", "known_error": "In our tests of HSE06 on 19 crystals without moments, the electronic permittivity was typically 2% from the measured one, and at worst 35% too low, but no tested crystal had 4f in the core."}, "notes": ["The indices and the reflectance, at normal incidence, hold well below the gap and above the vibrations, and the polarisability is by Clausius and Mossotti's relation. A single permittivity is a mean over directions, and the single index and the reflectance follow from the mean electronic permittivity. The principal indices are listed lowest first, and the birefringence is their spread.", "Tensors have x along a and y in the plane of a and b, and a Born tensor is that of the atom at its site's listed position, with a row for each direction of the field. An element's sites are numbered in the structure's order.", "The structure's stability wasn't tested in HSE06.", "The values leave out spin–orbit coupling.", "The remaining notes are on the crystal's structure and ground state.", "A real form can lie above another if it is made at high pressure or temperature. DFT can also misrank two forms, as r²SCAN puts rutile above anatase, and hcp Co above bcc.", "Pr is calculated as trivalent, with its 4f electrons held in the core, so their moment and levels are left out. Its PAW file is pslibrary's, regenerated with an added f projector that was set by agreement with VASP.", "Pr's filled 4f level can really lie above the anions' bands, and narrow the gap greatly.", "The gap in r²SCAN is usually too narrow, unless a real 4f level lies inside it.", "The ground state's values with spin–orbit coupling are our DFT code's without it, plus the changes that VASP finds in r²SCAN, since our DFT code can't add it with our PAW files that hold 4f electrons in the core."], "caution": "Some of these results are doubtful; see the notes after them.", "values": {"electronic_permittivity": 4.37, "refractive_index": 2.09, "principal_refractive_indices": [2.063, 2.099, 2.106], "birefringence": 0.043, "reflectance_below_the_gap": 0.124, "electronic_polarisability_Å3_per_formula_unit": 10.2, "electronic_permittivity_tensor": [[4.27, 0, 0.04], [0, 4.44, 0], [0.04, 0, 4.4]], "born_charges_e": [{"site": "Pr", "mean": 4.17, "tensor": [[4.01, 0.31, -0.06], [0.02, 4.43, 0.05], [-0.04, -0.1, 4.06]]}, {"site": "Ta", "mean": 6.96, "tensor": [[6.72, -0.29, 0.16], [0.41, 6.82, -0.07], [0.14, 0.84, 7.34]]}, {"site": "O1", "mean": -2.77, "tensor": [[-3.37, -0.4, -0.27], [-0.49, -2.78, 0.16], [-0.18, 0.15, -2.17]]}, {"site": "O2", "mean": -2.64, "tensor": [[-2.32, -0.89, -0.2], [-1.0, -3.22, -0.56], [-0.22, -0.5, -2.38]]}, {"site": "O3", "mean": -2.88, "tensor": [[-1.51, -0.38, 0.69], [-0.29, -1.94, -0.23], [0.61, 0.06, -5.2]]}, {"site": "O4", "mean": -2.83, "tensor": [[-3.53, -1.55, -0.31], [-1.48, -3.32, -0.72], [-0.32, -0.69, -1.65]]}]}, "structure": {"cell": {"a": 7.638, "b": 5.536, "c": 7.766, "beta": 100.51}, "sites": [["Pr", "4e", 0.1544, 0.2236, 0.4008], ["Ta", "4e", 0.334, 0.7324, 0.195], ["O", "4e", 0.1176, 0.5161, 0.17], ["O", "4e", 0.1684, 0.5107, 0.6321], ["O", "4e", 0.3336, 0.6562, 0.9457], ["O", "4e", 0.443, 0.0896, 0.7946]], "relaxed_in": "r²SCAN", "starting_structure": "a calculated one from the Materials Project"}, "ground_state": {"method": "r²SCAN", "program": "our DFT code", "energy_above_hull_meV_per_atom": 14, "magnetic_order_without_4f_moments": "none"}, "notes_on_the_results": {"notes": ["The field's k-mesh was a little too coarse. So HSE06's response is corrected by two thirds of the change that r²SCAN shows from that mesh to a converged one, since HSE06's electronic permittivity changed by about that share in our tests. Uncorrected, the mean electronic permittivity is 4.29.", "The remaining notes are on the crystal's structure and ground state.", "The crystal lies 14 meV per atom above another structure of this formula, one built by analogy with a form of NdTaO₄, in space group P2/c."]}, "run_times": {"this_property": ["Our DFT code, HSE06 single point (24 atoms, 8 k-points): 59 s on 16 vCPUs (AMD EPYC).", "Our DFT code, HSE06 DFPT permittivity and Born charges with their ground state (24 atoms, 8 k-points): 8.1 min on 16 vCPUs (AMD EPYC).", "Our DFT code, r²SCAN DFPT permittivity and Born charges with their ground state, 2 runs (24 atoms): 60 s (8 k-points) and 4.7 min (32 k-points, 256-point k-mesh for the field's response in a reduced basis) on 16 vCPUs (AMD EPYC).", "Together these used 3.9 vCPU-hours."]}}